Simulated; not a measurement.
{"formula": "Ni7Si2Sb", "space_group": "I4/mmm", "property": "Bader charges", "method": {"name": "r²SCAN, with Bader's analysis of the density", "program": "our DFT code", "known_error": "In our tests on over 100 crystals, our DFT code's and VASP's mean charges of an element differed by 0.01 e in the median, and by about 0.3 e at most, in perchlorates, where our DFT code's match a calculation with all the electrons."}, "notes": ["Sites are numbered by element in the order of the structure's list, and are given only where an element's atoms differ by 0.05 e or more.", "A Bader charge is not an oxidation state: in a salt it's usually smaller, and in an alloy it also counts how the atoms share the space.", "Our own script averages the atoms' charges, and gives any maximum of the density on a bond between two like atoms of a non-metal or metalloid to those atoms.", "Electrons between the atoms, as in an electride, count as an atom's unless the density has a maximum there.", "The values leave out spin–orbit coupling."], "values": {"mean_charges_e": {"Ni": -0.21, "Si": 0.6, "Sb": 0.26}, "charges_of_unlike_sites_e": {"Ni1": -0.08, "Ni2": -0.24, "Ni3": -0.22}, "mean_basin_volumes_Å3": {"Ni": 12.1, "Si": 10.8, "Sb": 16.6}}, "structure": {"cell": {"a": 3.697, "c": 17.974}, "sites": [["Ni", "2a", 0, 0, 0], ["Ni", "4d", 0, 0.5, 0.25], ["Ni", "8g", 0, 0.5, 0.1026], ["Si", "4e", 0, 0, 0.1749], ["Sb", "2b", 0, 0, 0.5]], "relaxed_in": "r²SCAN", "starting_structure": "a calculated one from the Alexandria database"}, "ground_state": {"method": "r²SCAN", "program": "our DFT code", "energy_above_hull_meV_per_atom": 102, "magnetic_order": "none"}, "run_times": {"this_property": ["Our DFT code, r²SCAN single point with Bader charges (10 atoms, 800 k-points): 40 s on 4 vCPUs (Intel Xeon)."]}}